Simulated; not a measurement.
{"formula": "Fe2CoSi", "space_group": "F-43m", "property": "relaxed structure and formation energy", "method": {"name": "r²SCAN", "program": "dft", "known_error": "On magnetic metals in our tests, it missed measured formation enthalpies by 0.08 eV per atom and volumes by 2% on average. Its competing phases and elements may have used one too. Put on one zero, their energies agreed within 0.13 meV per atom in nine of ten, but about one magnetic run in fifty ended in another state."}, "notes": ["A learned potential took the relaxation's first steps, and DFT finished it. No distortion of lower symmetry was looked for, except any that an order of spins or orbitals brings, so the crystal may be unstable against one.", "The hull is built from a list of measured and predicted phases of these elements, in the same method. Most of those were relaxed by a learned potential and then loosely by DFT, which in a few left the potential's cell as it was.", "In our tests the cohesive energies of 22 transition metals missed by 0.4 eV per atom on average, and a compound carries its elements' errors in proportion.", "The states at the Fermi level are averaged over about 0.1 eV.", "A label such as Fe1 counts that element's sites, in the structure's order.", "The formation energy is relative to ferromagnetic bcc Fe, ferromagnetic fcc Co (lower in r²SCAN than its usual form) and diamond Si.", "The relaxed crystal is itself among the listed phases, one from the Materials Project.", "r²SCAN puts the magnetic metals Cr, Fe and Co too low in energy beside many of their compounds, so one that has been made can seem unstable, most of all where that element is among its competing phases. In our tests, the formation energies of CoSb, Co₂P, Zr₂Co, HfCo₂, FeGe, FeSi and Cr₃Si lay about 0.1 to 0.2 eV per atom above measured ones, but those of Pt's alloys with Cr or Fe (CrPt₃, FePt, FePt₃ and Fe₃Pt) lay about as far below.", "r²SCAN can give a metal moments that are too large, or that the real one lacks, and can choose the wrong order."], "structure": {"cell": {"a": 5.566}, "sites": [["Fe", "4a", 0, 0, 0], ["Fe", "4c", 0.25, 0.25, 0.25], ["Co", "4b", 0.5, 0.5, 0.5], ["Si", "4d", 0.75, 0.75, 0.75]], "relaxed_in": "r²SCAN", "before_relaxation": {"source": "a calculated one from the Materials Project", "space_group": "F-43m", "cell": {"a": 5.559}, "sites": [["Fe", "4a", 0, 0, 0], ["Fe", "4c", 0.25, 0.25, 0.25], ["Co", "4b", 0.5, 0.5, 0.5], ["Si", "4d", 0.75, 0.75, 0.75]]}}, "values": {"formation_energy_eV_per_atom": -0.315, "energy_above_hull_meV_per_atom": 13, "cohesive_energy_eV_per_atom": 5.0, "band_gap_eV": 0.0, "states_at_fermi_level_per_eV_per_atom": 0.56, "unenhanced_sommerfeld_coefficient_mJ_per_K2_per_mol_of_atoms": 1.31, "density_g_per_cm3": 7.65, "volume_Å3_per_atom": 10.78, "magnetic_order": "ferromagnetic", "kind_of_order_is_decided_in_this_method": true, "net_moment_μB_per_formula_unit": 5.25, "dimensions_of_bonding": 3, "is_polar": false, "nearest_neighbours_Å": {"Co–Si": 2.41, "Fe–Co": 2.41, "Fe–Fe": 2.41}, "neighbours": {"Fe1": "4 Fe at 2.41 Å, 4 Si at 2.41 Å and 6 Co at 2.78 Å", "Fe2": "4 Fe at 2.41 Å, 4 Co at 2.41 Å and 6 Si at 2.78 Å", "Co": "10 Fe (4 at 2.41 and 6 at 2.78 Å) and 4 Si at 2.41 Å", "Si": "4 Co at 2.41 Å and 10 Fe (4 at 2.41 and 6 at 2.78 Å)"}, "shortest_distances_of_other_pairs_Å": {"Co–Co": 3.94, "Si–Si": 3.94}, "lowest_mixture_of_other_formulas": [{"formula": "Fe3Co3Si2", "space_group": "R3m", "share_of_atoms": 0.667, "formation_energy_eV_per_atom": -0.383, "structure_is_from": "the Materials Project"}, {"formula": "Fe3Si", "space_group": "Pm-3n", "share_of_atoms": 0.333, "formation_energy_eV_per_atom": -0.217, "structure_is_from": "our own calculations"}], "energy_above_that_mixture_meV_per_atom": 13}, "measured": ["Measured: saturation moment per atom 1.22 μB (polycrystal, 5 K, SQUID magnetometry at 5 T).", "Measured: saturation moment per atom 1.3 μB (polycrystal, 1.8 K, SQUID magnetometry)."], "notes_on_the_results": {"notes": ["The Fe₃Si in the mixture lies 15 meV per atom below a measured form, which is in space group Fm-3m (COD 9015475).", "Learned potentials relaxed some other structures of this formula and put them higher, and DFT didn't calculate them. The nearest is in space group Fm-3m, and is estimated to lie about 185 meV per atom higher."]}, "run_times": {"relaxation_and_ground_state": ["The learned potential PET-OMat, first guess at the structure, which DFT may not use (4 atoms): 11 s on 4 vCPUs (AMD EPYC).", "r²SCAN single point, 13 runs: from 3 s (4 atoms, 9×9×9 k-mesh, light settings) to 1.8 min (16 atoms, 500 k-points, spin-polarised) on 4 vCPUs, summing to 5.8 min.", "r²SCAN single point (8 atoms, 512 k-points, spin-polarised, light settings): 3 s on one H100 GPU.", "r²SCAN relaxation, 2 runs (spin-polarised, 7 steps): 4 s (4 atoms, 1,024 k-points) and 5 s (16 atoms, 210 k-points) on one H100 GPU.", "r²SCAN relaxation (4 atoms, 17×17×17 k-mesh, spin-polarised, 6 steps): 11 s on 16 vCPUs (Intel Xeon).", "r²SCAN relaxation, 3 runs (8 atoms, spin-polarised): from 22 s (500 k-points, 5 steps) to 3.0 min (490 k-points, 7 steps) on 4 vCPUs, summing to 3.9 min.", "r²SCAN single point, 8 runs (spin-polarised, light settings): from 6 s (4 atoms, 9×9×9 k-mesh) to 6.5 min (8 atoms, 512 k-points) on 4 vCPUs, summing to 13 min.", "r²SCAN single point (8 atoms, 512 k-points, spin-polarised, light settings): 1.8 min on 16 vCPUs (Intel Xeon).", "r²SCAN single point, with its SCF unconverged (8 atoms, 512 k-points, spin-polarised, light settings): 2.8 min on 4 vCPUs (AMD EPYC 9R45).", "r²SCAN single point with band energies, 2 runs (4 atoms, 17×17×17 k-mesh, spin-polarised): 19 s (bands at 11 k-points) and 78 s (bands at 177 k-points) on 4 vCPUs.", "r²SCAN single point with band energies (4 atoms, 17×17×17 k-mesh, bands at 12 k-points, spin-polarised): 8 s on 16 vCPUs (AMD EPYC).", "Together these used 2.4 vCPU-hours and 12 s of an H100."]}}